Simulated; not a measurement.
{"formula": "Cu2HfTe2S", "space_group": "C2/m", "property": "effective masses", "method": {"name": "r²SCAN without spin–orbit coupling or phonons, as the bare bands' conductivity masses, averaged over each edge's carriers at 300 K", "program": "The DFT code and BoltzTraP2 26.3.1", "known_error": "Our tests don't cover masses that fail their checks, or that are from a gap under 0.1 eV."}, "notes": ["Carrier masses, by BoltzTraP2 on the DFT code's bands in r²SCAN without spin–orbit coupling, whose gap is 0.05 eV. They are averaged over the carriers in all of a band edge's valleys at 300 K, with one relaxation time. Below, k is in the reciprocal axes of the conventional cell. The figures in these notes are only a guide, and aren't given as values.", "The remaining notes are on the crystal's structure and ground state.", "r²SCAN puts Cu's and Ag's filled d levels too high, so such a compound's gap is typically 0.6 to 1.1 eV too narrow, and can close."], "caution": "Some of these results are doubtful; see the notes after them.", "values": {"electron_mass_mₑ": null, "hole_mass_mₑ": null}, "structure": {"cell": {"a": 20.422, "b": 3.977, "c": 7.238, "beta": 103.85}, "sites": [["Cu", "4i", 0.0536, 0, 0.1445], ["Cu", "4i", 0.2872, 0, 0.5806], ["Hf", "4i", 0.3565, 0, 0.9692], ["Te", "4i", 0.0689, 0, 0.7899], ["Te", "4i", 0.2511, 0, 0.2164], ["S", "4i", 0.403, 0, 0.6972]], "relaxed_in": "r²SCAN", "starting_structure": "a calculated one from the Open Quantum Materials Database"}, "ground_state": {"method": "r²SCAN", "program": "dft", "energy_above_hull_meV_per_atom": 53, "magnetic_order": "none"}, "notes_on_the_results": {"notes": ["Electrons, whose edge lies at the zone-boundary point k = (0, 0, 0.5): 0.19 mₑ along b, 0.58 at 22° from the normal to the ab plane and 2.07 at 4° from [10−1], with a harmonic mean of 0.41. Their density-of-states mass, with all bands and valleys, is 0.59 mₑ. At the edge's own wavevector, the next band lies 0.72 eV higher. Among the states within 0.1 eV of the edge, that vertical distance falls to about 0.45 eV.", "Holes, whose edge lies at Γ: 0.090 mₑ along b, 0.59 at 7° from c and 3.63 at 7° from the normal to the bc plane, with a harmonic mean of 0.23. Their density-of-states mass, with all bands and valleys, is 0.55 mₑ. At the edge's own wavevector, the next band lies 0.75 eV lower. Among the states within 0.1 eV of the edge, that vertical distance falls to about 0.54 eV.", "With a gap under 0.1 eV the masses are unsure, since a slight error in the levels could close it, or change a light mass greatly."]}, "run_times": {"this_property": ["r²SCAN single point with band energies, 6 runs (12 atoms, 160 k-points): from 16 s (bands at 64 k-points) to 35 s (bands at 179 k-points) on 16 vCPUs (AMD EPYC), summing to 2.7 min.", "BoltzTraP2, band interpolation and Boltzmann transport (12 atoms, 3 bands, 632 irreducible k-points): 39 s on 4 vCPUs (AMD EPYC).", "Together these used 46 vCPU-minutes."]}}